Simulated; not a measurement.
{"formula": "Al2SeO6", "space_group": "Pnnm", "property": "large polarons", "method": {"name": "r²SCAN, by Fröhlich's model and Feynman's solution of it, from the band masses, the Born charges and the vibrations at Γ", "program": "dft", "known_error": "In our tests on six simple semiconductors and halides, the electrons' coupling lay within 20% of the value that follows from measurements in five (listed by Devreese, arXiv:cond-mat/0004497) and was half of it in CuCl (whose measured phonon we took from memory), and holes, edges of d or f bands and compounds of Pb, Bi or Po weren't tested."}, "notes": ["Spin–orbit coupling is left out. Where an edge is made of the levels of Se, other than s levels, it can change that carrier's mass severalfold, and the other values change with the mass.", "Masses are in electron masses, at the polar phonons' energy from each band edge, and α is the Fröhlich coupling. The model leaves out short-range forces, which can trap a carrier whatever its α.", "The remaining notes are on the crystal's structure and ground state.", "The gap in r²SCAN is typically 20 to 30% too narrow, by our tests."], "structure": {"cell": {"a": 4.474, "b": 4.775, "c": 7.928}, "sites": [["Al", "4e", 0, 0, 0.1912], ["Se", "2c", 0, 0.5, 0], ["O", "4g", 0.1995, 0.1852, 0], ["O", "8h", 0.2257, 0.6632, 0.163]], "relaxed_in": "r²SCAN", "starting_structure": "a calculated one from the Alexandria database"}, "values": {"electron_frohlich_coupling": 1.85, "electron_polaron_binding_meV": 181, "electron_polaron_mass_m_e": 1.2, "hole_frohlich_coupling": 3.05, "hole_polaron_binding_meV": 304, "hole_polaron_mass_m_e": 4.0, "mean_longitudinal_polar_phonon_meV": 96}, "ground_state": {"method": "r²SCAN", "program": "dft", "energy_above_hull_meV_per_atom": 38, "magnetic_order": "none"}, "notes_on_the_results": {"notes": ["ε∞ is 3.42 and ε₀ is 9.05, and 1/ε∞ − 1/ε₀, as a mean over directions, is 0.181. The longitudinal polar modes that screen most lie between 74 and 108 meV.", "Electrons, at Γ: the conductivity mass is 0.81, and α uses ⟨√m⟩² = 0.72. Summed over the polar modes, α is 1.85, and with a mean phonon of 96 meV the length √(ħ/2mω) is 7.4 Å. The polaron is bound by 181 meV, and its mass is 1.2.", "Holes, at Γ: the conductivity mass is 2.0, and α uses ⟨√m⟩² = 2.0. Summed over the polar modes, α is 3.05, and with a mean phonon of 96 meV the length √(ħ/2mω) is 4.5 Å. The polaron is bound by 304 meV, and its mass is 4.0. With the band's anisotropy, the coupling adds to the polaron's mass, to first order, as α = 3.44 would in a round band. By direction and band, the masses run from about 1.0 to 4.0 or more, so one mass stands for them only roughly. So heavy a carrier, with so short a length, may really be a small polaron, which this model doesn't describe.", "Each band within 0.12 eV of an edge is calculated out to 0.4 Å⁻¹ from it, and interpolated smoothly between the calculated directions. The conductivity mass is from the carriers' mean squared speed in those bands, by Boltzmann's weights. Their kT is set to two fifths of the phonons' energy, so that a parabolic band's current would be carried at that energy.", "For the coupling and the range of masses, a band is taken as a parabola in each direction, which understates α and the polaron's mass where it flattens further out. Where it doesn't reach the phonons' energy, the parabola is fitted where it comes nearest to that, and is rough. In the coupling, a split-off band counts by its Boltzmann factor at 300 K, or is left out if it's over 0.04 eV away and flat in some direction. A polaron's mass is the conductivity mass times the factor that Feynman's whole solution gives for the ellipsoid that best fits its band."]}, "run_times": {"this_property": ["r²SCAN DFPT Γ-point phonons, permittivity and Born charges with their ground state (18 atoms, 75 k-points, further k-points of its own for the field's response): 29 s on 16 vCPUs (AMD EPYC).", "r²SCAN single point with band energies (18 atoms, 75 k-points, bands at 56 k-points): 14 s on 4 vCPUs (AMD EPYC).", "Together these used 8.7 vCPU-minutes."]}}